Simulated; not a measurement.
{"formula": "BaZn(BO3)F", "space_group": "P-6", "property": "point defect", "of": {"defect": "interstitial H"}, "method": {"name": "HSE06 supercell at one k-point, with the atoms held where r²SCAN left them after a search in PBEsol, and corrected for its size", "program": "VASP 6.6.1, with our DFT code for the band gap and the permittivities, and pydefect 0.10.1 for the correction", "known_error": "Hydrogen's levels were 0.09 eV from measured ones on average in eight semiconductors, though in wide gaps it came out deep where a shallow state is also seen."}, "notes": ["Charges from +1 to −1 were calculated, in a supercell of 56 atoms whose images lie 10.0 Å apart. There, at one mean-value k-point, away from Γ, VASP relaxed ten defect structures with PBEsol, and then, with r²SCAN, the best at each charge that the defect held. A relaxation stops, often at its first step in the second functional, once it is predicted to gain under 4 meV more in the first or 8 meV in the second, and that gain is counted. One that runs out of steps may have up to 50 meV left. The size correction (after Kumagai and Oba) uses a static permittivity of 8.9 to 11.7 by axis.", "The remaining notes are on the crystal's structure and ground state.", "The gap in r²SCAN is typically 20 to 30% too narrow, by our tests."], "caution": "Some of these results are doubtful; see the notes after them.", "structure": {"cell": {"a": 5.062, "c": 4.294}, "sites": [["Ba", "1a", 0, 0, 0], ["Zn", "1d", "1/3", "2/3", 0.5], ["B", "1f", "2/3", "1/3", 0.5], ["O", "3k", 0.3837, 0.074, 0.5], ["F", "1c", "1/3", "2/3", 0]], "relaxed_in": "r²SCAN", "starting_structure": "a measured one from the Crystallography Open Database"}, "values": {"host_band_gap_eV": 5.47, "stable_charges": [1, -1], "transition_levels": [{"charges": "+1/-1", "above_valence_band_eV": 3.35, "below_conduction_band_eV": 2.12}]}, "ground_state": {"method": "r²SCAN", "program": "our DFT code", "energy_above_hull_meV_per_atom": 8, "magnetic_order": "none"}, "notes_on_the_results": {"notes": ["VASP then ran HSE06 on three of the defect's structures and on the perfect cell, with the atoms held. Those are the states that were stable in r²SCAN or might become so, and the hybrid hasn't tested any other charge. The valence-band top is the perfect cell's highest level, moved by r²SCAN's step from its k-point to the true top, and the gap of 5.5 eV is HSE06's by our DFT code.", "As the Fermi level rises through the gap, the defect's charge goes from +1 to −1. (+1/−1) lies 3.35 eV above the valence-band top and 2.12 eV below the conduction-band bottom. It takes more than one electron at once (negative U), and there the charge 0 lies 2.05 eV higher by a hydrogen-like estimate.", "Counting from the valence-band top, the study from r²SCAN's energies, in the same gap, has (+1/−1) at 3.24 eV.", "At a charge of +1, it has 1 O at 0.99 Å. At a charge of −1, it has 2 Zn at 1.78 to 1.91 Å, and one F atom has moved 2.9 Å away from it.", "Only its likeliest places were calculated, so a lower one may have been missed. At a charge of −1 it has pushed one F so far that it may have taken that atom's site, and left that atom as the interstitial. The two may then cost less apart. Only the nearest neighbours are listed, so longer bonds may be left out.", "HSE06 often makes so wide a gap too narrow, by a few tenths of an eV or, in the widest, by over 2 eV, so levels may lie further from one edge or both than is given, and one just inside the true gap may be missed."]}, "run_times": {"this_property": ["Our DFT code, r²SCAN single point (7 atoms, 150 k-points): 5 s on 4 vCPUs (Intel Xeon 6975P-C).", "Our DFT code, HSE06 single point with band energies (7 atoms, 80 k-points, bands at 3 k-points): 20 s on 16 vCPUs (AMD EPYC).", "Our DFT code, r²SCAN single point with band energies (7 atoms, 252 k-points, bands at 4 k-points): 7 s on 4 vCPUs (AMD EPYC).", "Our DFT code, r²SCAN DFPT Γ-point phonons, permittivity and Born charges with their ground state (7 atoms, 150 k-points, further k-points of its own for the field's response): 10 s on 16 vCPUs (AMD EPYC).", "pydefect, finite-size charge corrections, 12 runs: 2 to 3 s each on 4 vCPUs, summing to 32 s.", "Its runs, timed or not, include those on the perfect crystal, and the semilocal search for the defect's structures."]}}